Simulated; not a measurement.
{"formula": "CaCuScTe2Se", "space_group": "Cmcm", "property": "Seebeck coefficient against doping and temperature", "of": {"carriers": "holes"}, "method": {"name": "Boltzmann equation at a constant relaxation time, on r²SCAN's bands with spin–orbit coupling", "program": "The DFT code and BoltzTraP2 26.3.1", "known_error": "In our tests on 18 doped crystals with gaps under 1 eV in r²SCAN, it missed 76 measured coefficients by 24 μV/K in the median, and nine in ten by under 100. Our checks add no k-points between the lines that a note describes, so a value can occasionally be off by several times what they show, above all where many bands cross near an edge, as in a supercell."}, "notes": ["The undoped values hang on the gap, and the coefficient above all on the assumption that electrons and holes have the same relaxation time. At 300 K they hold only for a perfect crystal, since a real one's defects can outnumber so few carriers.", "Each mass is that of one parabolic band with as many holes and the same conductivity or Seebeck coefficient. Those are of the holes alone, and count the undoped crystal's own among them.", "The values without an axis are for grains of all orientations side by side.", "While one sign of carrier conducts, the coefficient depends on how the relaxation time changes with energy, and not on its length. The second set of values has scattering in proportion to the density of states, which in doped crystals missed measurements by more, nearly always falling short, and sometimes had the wrong sign.", "Doping only moves the Fermi level in the static crystal's bands, which is crude at 10²¹ per cm³. Phonon drag and polarons are left out, and whether the crystal can be so doped or so heated isn't calculated.", "The remaining notes are on the crystal's structure and ground state.", "r²SCAN puts Cu's and Ag's filled d levels too high, so such a compound's gap is typically 0.6 to 1.1 eV too narrow, and can close.", "With spin–orbit coupling a gap in r²SCAN is usually too narrow, so it needn't be nearer the real one than the gap without."], "caution": "Some of these results are doubtful; see the notes after them.", "values": {"net_doping_per_cm3": [1e+18, 1e+19, 1e+20, 1e+21], "seebeck_coefficient_microvolt_per_K": {"300 K": [379, 197, 88, 28], "600 K": [341, 314, 159, 57], "900 K": [79, 272, 213, 85]}, "seebeck_coefficient_with_scattering_by_density_of_states_microvolt_per_K": {"300 K": [308, 126, 27, 5], "600 K": [317, 219, 72, 11], "900 K": [120, 214, 116, 20]}, "seebeck_coefficient_by_axis_microvolt_per_K": {"a": {"300 K": [375, 192, 82, 29], "600 K": [319, 307, 156, 60], "900 K": [22, 245, 212, 88]}, "b": {"300 K": [397, 216, 101, 22], "600 K": [378, 336, 170, 50], "900 K": [172, 314, 219, 78]}, "c": {"300 K": [368, 187, 86, 36], "600 K": [350, 304, 150, 62], "900 K": [121, 280, 204, 89]}}, "conductivity_over_relaxation_time_1e18_per_ohm_m_s": {"300 K": [0.068, 0.64, 4.9, 32], "600 K": [0.077, 0.53, 4.6, 31], "900 K": [0.4, 0.61, 4.2, 30]}, "conductivity_over_relaxation_time_by_axis_1e18_per_ohm_m_s": {"a": {"300 K": [0.11, 1.0, 7.5, 50], "600 K": [0.12, 0.83, 6.9, 48], "900 K": [0.67, 0.95, 6.3, 46]}, "b": {"300 K": [0.047, 0.46, 4.5, 31], "600 K": [0.063, 0.44, 4.3, 29], "900 K": [0.32, 0.53, 3.9, 28]}, "c": {"300 K": [0.044, 0.4, 2.8, 16], "600 K": [0.045, 0.31, 2.6, 16], "900 K": [0.21, 0.33, 2.3, 15]}}, "undoped_seebeck_coefficient_microvolt_per_K": {"300 K": 165, "600 K": 65, "900 K": 41}, "undoped_seebeck_coefficient_with_scattering_by_density_of_states_microvolt_per_K": {"300 K": 428, "600 K": 171, "900 K": 96}, "undoped_seebeck_coefficient_by_axis_microvolt_per_K": {"a": {"300 K": 159, "600 K": 26, "900 K": -18}, "b": {"300 K": 128, "600 K": 121, "900 K": 138}, "c": {"300 K": 223, "600 K": 104, "900 K": 86}}, "undoped_conductivity_over_relaxation_time_1e18_per_ohm_m_s": {"300 K": 0.0003, "600 K": 0.052, "900 K": 0.39}, "undoped_conductivity_over_relaxation_time_by_axis_1e18_per_ohm_m_s": {"a": {"300 K": 0.0005, "600 K": 0.087, "900 K": 0.66}, "b": {"300 K": 0.00022, "600 K": 0.041, "900 K": 0.31}, "c": {"300 K": 0.00019, "600 K": 0.029, "900 K": 0.2}}, "undoped_carriers_of_each_sign_per_cm3": {"300 K": 2700000000000000.0, "600 K": 5.6e+17, "900 K": 4.8e+18}, "fermi_level_below_the_valence_band_top_eV": {"300 K": [-0.05, 0.02, 0.14, 0.41], "600 K": [-0.15, -0.04, 0.11, 0.4], "900 K": [-0.18, -0.12, 0.07, 0.38]}, "conductivity_mass_in_electron_masses": {"300 K": [0.42, 0.44, 0.57, 0.87], "600 K": [0.52, 0.54, 0.61, 0.9], "900 K": [0.62, 0.63, 0.68, 0.95]}, "seebeck_mass_in_electron_masses": {"300 K": [0.41, 0.43, 0.67, 0.92], "600 K": [0.57, 0.58, 0.72, 0.96], "900 K": [0.7, 0.71, 0.78, 0.99]}, "highest_power_factor_over_relaxation_time_1e10_W_per_m_K2_s": {"300 K": 4.1, "600 K": 13, "900 K": 24}, "doping_at_that_power_factor_per_cm3": {"300 K": 2e+20, "600 K": 3e+20, "900 K": 4e+20}, "seebeck_coefficient_at_that_power_factor_microvolt_per_K": {"300 K": 72, "600 K": 110, "900 K": 129}, "with_a_coefficient_of_at_least_100_microvolt_per_K": {"highest_power_factor_over_relaxation_time_1e10_W_per_m_K2_s": {"300 K": 3.6}, "doping_at_that_power_factor_per_cm3": {"300 K": 7e+19}, "seebeck_coefficient_at_that_power_factor_microvolt_per_K": {"300 K": 100}}, "gap_of_these_bands_eV": 0.42}, "structure": {"cell": {"a": 4.108, "b": 13.896, "c": 10.37}, "sites": [["Ca", "4c", 0, 0.2659, 0.25], ["Cu", "4c", 0, 0.5212, 0.25], ["Sc", "4a", 0, 0, 0], ["Te", "8f", 0, 0.357, 0.5606], ["Se", "4c", 0, 0.9244, 0.25]], "relaxed_in": "r²SCAN", "starting_structure": "a calculated one from the Open Quantum Materials Database"}, "ground_state": {"method": "r²SCAN", "program": "dft", "energy_above_hull_meV_per_atom": 53, "magnetic_order": "none"}, "notes_on_the_results": {"notes": ["The undoped crystal's own electrons and holes change the coefficient by 10 μV/K or more up to 10¹⁸ per cm³ at 600 K and up to 10¹⁹ at 900 K, and the second set's often at heavier doping and lower temperature too. Those values hang on the gap, and on giving electrons and holes the same relaxation time. r²SCAN usually makes a gap too narrow. HSE06 gives these bands a gap of 0.84 eV.", "The bands have a gap of 0.42 eV, against a gap of 0.58 eV without spin–orbit coupling.", "Within 0.3 eV of their top, the valence bands have maxima at Γ (one valley) and at Γ (one valley, 0.12 eV lower).", "The sums count the calculated bands' states within 1.2 eV of the band edges, with BoltzTraP2's limit on the Fermi function's argument (fd._FD_XMAX) set to 60. For the second set, our script finds the mean squared velocity at each energy in bins of 0.005 meV, on up to eight randomly shifted k-meshes.", "BoltzTraP2 interpolated the bands from 347 k-points that symmetry leaves distinct, and misses further points near the edges by about 1 meV. The crystal's lattice planes lie up to 10.4 Å apart, so each k-point near a band edge was put on a line of 12 across the zone, at right angles to those planes. As a check, the sums were repeated with lines of half as many, and with a Fourier series that is smoother from one line to the next, each time with other random shifts. That changes the given tables of Seebeck coefficients and conductivities by 3% or less, with a coefficient's size taken as at least 86 μV/K and at most 500.", "The highest power factor is sought among the dopings of 10¹⁷ to 10²¹ per cm³ that give the coefficient the carriers' own sign, and leave the Fermi level within 0.5 eV of the gap. At 300 K its coefficient is under 100 μV/K in size, so the carriers' own conduction of heat would leave a poor thermoelectric."]}, "run_times": {"this_property": ["r²SCAN+SOC single point with band energies, 3 runs (12 atoms, 80 k-points): from 17 s (bands at 34 k-points) to 78 s (bands at 79 k-points) on 16 vCPUs, summing to 2.0 min.", "r²SCAN+SOC single point with band energies (12 atoms, 80 k-points, bands at 198 k-points): 1.7 min on 16 vCPUs (Intel Xeon).", "BoltzTraP2, band interpolation and Boltzmann transport, 3 runs (12 atoms, 11 bands): from 7 s (244 irreducible k-points) to 11 s (347 irreducible k-points) on 4 vCPUs (AMD EPYC), summing to 26 s.", "BoltzTraP2, band interpolation and search for valleys (12 atoms, 11 bands, 155 irreducible k-points): 3 s on 4 vCPUs (AMD EPYC).", "Together these used 61 vCPU-minutes."]}}